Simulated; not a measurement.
{"formula": "Sr2NpTiO6", "space_group": "C2/m", "property": "electric field gradients and quadrupole couplings", "method": {"name": "r²SCAN+U (U = 1 eV on Np and 1.4 eV on Ti)", "program": "dft", "known_error": "In our tests on 74 crystals, none a known magnet or with a U, 83 quadrupole couplings lay typically 10% from the measured ones, but small ones can be far off, and in four salts with nearly degenerate d orbitals Fe's Mössbauer splittings were mostly 1.6 to 3 times too large."}, "notes": ["The gradients are for atoms at rest. Vzz is the tensor's principal value of largest size. A coupling is the size of eQVzz/h, for the isotope's tabulated quadrupole moment Q (Stone, IAEA, INDC(NDS)-0833, 2021). A site's number counts its element's sites in the structure's order.", "Spin–orbit coupling is left out, which can move the gradients at and beside Np. In our tests it moved some heavy elements' by next to nothing, and Bi's in Bi₂Se₃ by over half.", "The gradients are those of the magnetic state, whose order, uneven filling of the orbitals or slight distortion can give a site a gradient or an asymmetry that the structure's symmetry forbids. Where it makes a site's atoms differ, the largest is given. An NQR line leaves out the hyperfine field of that order, which would split it.", "The remaining notes are on the crystal's structure and ground state.", "The ground state's moments on neptunium are the spins alone, without the orbital moments that spin–orbit coupling brings. The real moments on neptunium, and their order, may be quite different, or they may vanish.", "With spin–orbit coupling a gap in r²SCAN+U is usually too narrow, so it needn't be nearer the real one than the gap without.", "r²SCAN+U can choose the wrong magnetic order, or give one to a crystal that really has none."], "caution": "The crystal's structure or ground state is in some doubt; see the notes after the results.", "structure": {"cell": {"a": 9.992, "b": 5.81, "c": 5.862, "beta": 124.98}, "sites": [["Sr", "4i", 0.2472, 0, 0.7351], ["Np", "2a", 0, 0, 0], ["Ti", "2d", 0, 0.5, 0.5], ["O", "4i", 0.2659, 0, 0.1816], ["O", "8j", 0.047, 0.2622, 0.3138]], "relaxed_in": "r²SCAN+U (U = 1 eV on Np and 1.4 eV on Ti)", "starting_structure": "a calculated one from the Open Quantum Materials Database"}, "values": {"sites": {"Sr": {"Vzz_1e21_V_per_m2": -4.71, "asymmetry": 0.59, "isotope": "87Sr", "quadrupole_coupling_size_MHz": 34.8, "highest_NQR_line_MHz": 5.63}, "Np": {"Vzz_1e21_V_per_m2": null}, "Ti": {"Vzz_1e21_V_per_m2": -0.63, "asymmetry": 0.11, "Vzz_axis": "at 45° to its shortest bond (to O)", "isotope": "49Ti", "quadrupole_coupling_size_MHz": 3.77, "highest_NQR_line_MHz": 0.807}, "O1": {"Vzz_1e21_V_per_m2": -1.51, "asymmetry": 0.49, "isotope": "17O", "quadrupole_coupling_size_MHz": 0.934, "highest_NQR_line_MHz": 0.269}, "O2": {"Vzz_1e21_V_per_m2": 0.87, "asymmetry": 0.64, "isotope": "17O", "quadrupole_coupling_size_MHz": 0.537, "highest_NQR_line_MHz": 0.151}}}, "ground_state": {"method": "r²SCAN+U", "program": "dft", "energy_above_hull_meV_per_atom": 54, "magnetic_order": "antiferromagnetic"}, "notes_on_the_results": {"notes": ["In 10²¹ V/m², Vzz comes out as −16.0 (asymmetry 0.49) at Np. That isn't given as a value, since the f shell may be partly filled, and this calculation can't be relied on for which of its orbitals are filled.", "The remaining notes are on the crystal's structure and ground state.", "The crystal's relaxation began in space group P-1 with 10 atoms in the primitive cell, and ended within 0.03 Å of the higher symmetry of space group C2/m.", "The electrons with a U may settle in several states, and this is the lowest that a search found in this cell."]}, "run_times": {"this_property": ["r²SCAN+U single point with electric field gradients (20 atoms, 192 k-points, spin-polarised): 2.1 min on 16 vCPUs (Intel Xeon)."]}}